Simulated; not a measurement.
{"formula": "TiPtGe", "space_group": "F-43m", "property": "barrier to an atom's migration", "of": {"atom": "Ge", "mechanism": "interstitial", "path": "the easiest"}, "method": {"name": "r²SCAN in a supercell, on paths from nudged elastic bands in the learned potential PET-MAD", "program": "The DFT code, with UPET 0.3.1 and ASE 3.30 for the paths", "known_error": "For insulators' own interstitials we have compared only four barriers with measurements, and plain r²SCAN was 0.2 to 0.4 eV too low for F in three fluorites, and 0.06 for Ag in AgBr; the highest of those barriers is about 1.0 eV."}, "notes": ["The barrier is the least energy, above the lowest form of one isolated interstitial, at which the hops that were found join into an endless path. The energy to make the interstitial, its binding to other defects, and zero-point motion are left out.", "The supercell has 48 atoms and repeats every 10.3 Å, with the crystal's lattice held. The supercell is neutral, but its interstitial may pass charge to the crystal's bands, and a real one may be charged.", "The potential's own figures, the hops' lengths and the size corrections come from structures that the learned potential PET-MAD relaxed and DFT didn't. The potential was trained on r²SCAN.", "Each energy has its own size correction, for the strain between the defect and its periodic copies, which the potential finds in a cell of 192 atoms.", "For such a defect a potential can be much farther from DFT than for a simple ion in a salt.", "Fixed settings of the search for hops, unless a run says otherwise: BFGS relaxes the defect's forms to 0.015 eV/Å or for 150 steps, whichever comes first. Each hop is first relaxed halfway along, in up to 5 of the roomiest ways past the atoms in between. Only hops that may bear on a barrier, and a few more, get a band, by one of those ways. Another way gets one only if its middle lies below that band's top, so a lower way can be missed. A band starts with 5 to 9 images between its ends, and has springs of 1 eV/Å² and the improved tangent. FIRE moves it to 0.3 eV/Å or for 25 steps, and then, with its top image climbing and looser limits for the others, to 0.04 eV/Å or for 80 steps. A band that passes a resting place is split there. A top image that hasn't settled is then moved on its own, by BFGS. A hop is given up if its ends relax to other places, if over 0.12 eV/Å is left on its top image, or if an atom jumps over 2.2 Å between images. In a larger cell BFGS relaxes each form and saddle to 0.01 eV/Å or for 110 steps, with a saddle kept from moving along its unstable mode, or along its band if none is found. It counts as lost there if its fastest atom's distance to one of its 4 nearest neighbours changes by over 0.3 Å. Any band still running 120 minutes into the search is stopped, and so is any relaxation at 180 minutes.", "Fixed settings of the denser bands in PET-MAD: up to 12 hops that still have no saddle, and may decide the easiest path or the barrier that was asked for, get such bands from two starts, and keep the lower. Those have 7 to 35 images between their ends, whatever number the run has set, and springs of 5 eV/Å². FIRE moves them whole for up to 250 steps, and only then do their top images climb, by BFGS. They are given up 220 minutes into the search, and in this potential the search's other two limits on time are 180 minutes longer than usual.", "Fixed settings of DFT's correction of a hop: it takes up to 10 quasi-Newton steps, which start from the potential's force constants and move no atom over 0.2 Å. They end once the next is predicted to change the energy by under 0.02 eV, or 0.06 after the last that is allowed, and that change is added. A saddle whose first forces reach 0.15 eV/Å (rms) is also tested by a step off it, if any step is left.", "The values leave out spin–orbit coupling.", "The remaining notes are on the crystal's structure and ground state.", "In an intermetallic compound, boride, carbide or silicide of a transition metal, the gap in r²SCAN can be too wide as well as too narrow.", "With spin–orbit coupling a gap in r²SCAN is usually too narrow, so it needn't be nearer the real one than the gap without."], "structure": {"cell": {"a": 5.948}, "sites": [["Ti", "4a", 0, 0, 0], ["Pt", "4c", 0.25, 0.25, 0.25], ["Ge", "4b", 0.5, 0.5, 0.5]], "relaxed_in": "r²SCAN", "starting_structure": "a calculated one from the Materials Project"}, "values": {"barrier_eV": 1.09, "path_crosses_the_crystal": "in all three directions", "hops_calculated_in_DFT": [{"between": "two like interstitial sites", "atoms_move_by_Å": [2.58, 2.57], "saddle_above_the_lowest_form_eV": 1.09}], "neighbours_of_the_atom_that_moves_farthest": {"at_the_limiting_saddle": "1 Ge at 2.36 Å, 3 Pt at 2.47 to 2.65 Å and 3 Ti at 2.49 to 2.71 Å", "nearest_other_atom_there": "Ge at 3.15 Å", "nearest_Ge_when_it_is_on_its_lattice_site": "12 at 4.21 Å"}, "size_correction_in_the_barrier_eV": 0.02, "by_the_learned_potential_alone": {"barrier_eV": 1.29, "energies_along_the_limiting_hop_without_size_correction_eV": [0.0, 0.43, 1.09, 1.28, 1.09, 0.43, 0.0], "limiting_hop_bows_by_Å": 0.0}}, "ground_state": {"method": "r²SCAN", "program": "dft", "energy_above_hull_meV_per_atom": 0, "magnetic_order": "none"}, "notes_on_the_results": {"notes": ["As the potential relaxes it, without DFT, the interstitial is at (0.25, 0.25, 0.75), with 4 Ti at 2.65 Å, 4 Ge at 2.73 Å and 6 Pt at 2.95 Å.", "The supercell's net moment is 2.0 μB with the interstitial at rest, and 2.0 at the saddle. Each was started from one pattern of spins, and other states of the spins or orbitals, which weren't searched, could shift the barrier.", "On the potential's interstitial and saddle, r²SCAN found forces of 0.35 eV/Å (rms). Relaxing them in r²SCAN moved atoms by up to 0.14 Å. That took 2 steps for the interstitial and 1 step for the saddle.", "In the supercell the potential has 1.28 eV for the saddle that limits its own easiest path, and on the same structures, with no atom moved, a second potential, PET-OMat, has 1.32 eV.", "The search follows a limited number of forms and hops, and can miss a lower path. Of 2 candidate hops, 1 was followed to a saddle. The search dropped 1 of the 2 beforehand, for lying over about 5 eV halfway or for sliding to another resting place."]}, "run_times": {"this_property": ["The learned potential PET-MAD, relaxations and nudged elastic bands for an interstitial's hops, then single points of the smaller cell in PET-OMat (49 atoms, at least 1 path, minima and saddles relaxed again with 193 atoms): 56 s on 16 vCPUs (Intel Xeon).", "The learned potential PET-MAD, finite-difference Hessian to precondition DFT's steps, 2 runs (49 atoms): 30 to 35 s each on 4 vCPUs (AMD EPYC).", "r²SCAN single point, 6 runs (49 atoms, 1 k-point, spin-polarised): 35 s to 3.5 min each on 4 vCPUs (AMD EPYC), summing to 7.3 min.", "Together these used 49 vCPU-minutes."]}}